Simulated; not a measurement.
{"film": "amorphous La₂Hf₂O₇", "guest": "Cr", "charge": "+3", "method": "Plane-wave PAW DFT in our DFT code, at Γ, in fixed periodic cells with one added atom of the guest. Many starts were proposed by a learned potential, and r²SCAN found every structure here, with a cutoff of 330 eV, coarse grids and a held total spin. Energies are single points at those structures, with a free spin and the program's search for lower electronic states, in r²SCAN, r²SCAN+rVV10 and PBEsol at 570 eV, and in HSE06 and DD-PBE0 at 510 eV. (The cutoffs are smooth, and the program's warnings quote their upper ends, 10% higher.) Another method may prefer another site, spin or path than r²SCAN's. DD-PBE0 is PBE0 with 1/ε∞ of exact exchange, here 0.24. A full shell with a wide gap was tested for a magnetic state only in r²SCAN. There is no spin–orbit coupling, and no thermal or zero-point term. A cell's highest filled and lowest empty Kohn–Sham levels are given where they lie at the guest, shifted for its images, which can put them outside the gap.", "cells": "The film is modelled by 6 periodic cells, with no surface, which were chosen from 8 for a low energy and a wide gap. First the learned potential PET-MAD-S 1.6 quenched them from the melt at a median rate of about 80 K/ps, with springs to keep hot anions from pairing. r²SCAN, in an earlier build of our DFT code, then aged each by keeping whichever of over 100 local disturbances lowered it, and r²SCAN+rVV10 relaxed it to zero stress. This record uses 2 of them.", "check_against_measurements": "This film and charge haven't been checked. In the method's main check, which it missed, singly charged ions' barriers in SiO₂ and As₂Se₃ were about a quarter too low. Six looser comparisons were from 56% too low to 31% too high, and four disputed or doubtful measurements were missed by factors of 2 to 9.", "known_errors": "Cells' barriers scatter by a median 21% of their mean. A missed chain leaves a barrier too high, and a missed site too low. Searched twice as hard from another seed, 11 barriers under 2.8 eV moved by a mean of 7% (37% at worst). Higher ones are usually too high: 11 moved by a mean of 12% (39% at worst), mostly downwards. The RPA, at r²SCAN's structures, differed from 113 full shells' barriers by a mean of 4%, and VASP's r²SCAN from 14 barriers by 1%. In cells four times as large, 9 barriers at charge +1 moved by a mean of 1.4%, and 3 other saddles weren't found again. Real films have rarer and deeper traps, and other defects, than a few small cells do.", "film_alone": {"atoms_in_a_cell": {"Hf": 20, "La": 20, "O": 70}, "density_g_per_cm3": 7.73, "r²SCAN_permittivity_at_Γ_as_a_median_of_three_cells": {"static": 21.91, "optical": 4.13}, "gap_at_Γ_eV": {"r²SCAN": 4.1, "r²SCAN+rVV10": 4.03, "PBEsol": 3.6, "HSE06": 5.19, "DD-PBE0": 5.84}}, "definitions": "A cell's barrier is the highest top on the lowest chain of hops found that takes the guest from its lowest site to a site at least 10 Å away, and counts from the lowest site. The search, in r²SCAN, pulled the guest from the low sites in many directions, ran elastic bands between some of them, converged the saddles that mattered, and relaxed to both sides of each. The other methods were run only at the first site and r²SCAN's one or two highest tops, so they can miss their own highest. It's that atom's own barrier, with no field and no other defect. The charge is the whole cell's, and the barrier has no correction for its images. The film's strain energy is that of its atoms as they stand, with the guest taken away, over the untouched film. Its lasting change compares the last site with the first, each emptied and relaxed. Two of the film's atoms count as bonded up to 0.33 Å over their covalent radii's sum, unless both are Si, Ge, B or P and they share two or more N, O or C neighbours. A bond is listed as broken or made only if their distance also changes by over 0.5 Å, and a metal's contacts with metals, Si or Ge aren't listed.", "mean_barrier_eV": {"r²SCAN": 3.06, "r²SCAN+rVV10": 3.06, "PBEsol": 2.76, "HSE06": 3.23, "DD-PBE0": 3.23}, "methods_spread_percent_of_r²SCAN's": 15, "methods_agree_on_the_cells'_order": true, "rates": {"about": "log₁₀ of the rate a second of such a move, from each method's mean barrier, with an assumed prefactor of 10¹³ a second, no field, and the film and the charge unchanged. An error of 0.2 eV is 1.5 powers of ten at 400 °C.", "100 °C": {"r²SCAN": -28.3, "r²SCAN+rVV10": -28.3, "PBEsol": -24.3, "HSE06": -30.6, "DD-PBE0": -30.6, "r²SCAN's_slowest_and_fastest_cells": [-36.3, -20.4]}, "400 °C": {"r²SCAN": -9.9, "r²SCAN+rVV10": -9.9, "PBEsol": -7.7, "HSE06": -11.2, "DD-PBE0": -11.2, "r²SCAN's_slowest_and_fastest_cells": [-14.3, -5.5]}}, "by_cell": {"cell 1": {"search": "8 paths that a learned potential proposed, 283 pulls and 16 bands met 146 sites and 41 converged saddles, in 13,614 force calls, of which the last 4,249 gained little or nothing.", "barrier_eV": {"r²SCAN": 2.47, "r²SCAN+rVV10": 2.45, "PBEsol": 2.22, "HSE06": 2.65, "DD-PBE0": 2.64}, "r²SCAN": {"lowest_site": {"film's_bonds_changed": {"broken": {"Hf–O": 2, "La–O": 9}, "made": {"Hf–O": 1, "La–O": 6}}, "neighbours_Å": "O 1.90, O 1.95, O 1.96, O 1.97, O 2.03", "guest's_Bader_charge_e": 1.78, "cell's_moment_μB": 3.0, "guest's_Hirshfeld_moment_μB": 2.65, "highest_filled_level": {"over_the_film's_valence_edge_eV": 0.55, "share_on_the_guest": 0.65}, "lowest_empty_level": {"over_the_film's_valence_edge_eV": 2.67, "share_on_the_guest": 0.63}, "film's_strain_energy_eV": 6.34, "atoms_within_3.6_Å_of_the_guest_xyz": "O -1.33 1.16 0.70; O 0.86 1.40 -1.06; O -1.00 -1.50 0.77; O -1.18 -0.28 -1.55; O 1.29 0.11 1.56; Hf -2.63 -0.68 -0.23; La 1.09 2.54 1.22; O 3.02 -0.43 -0.66; Hf 3.12 -0.76 1.34; Hf -2.01 0.97 2.72; La -0.49 1.11 -3.30; Hf 2.80 1.37 -1.70"}, "highest_top": {"distance_from_the_lowest_site_Å": 5.6, "film's_bonds_changed_since_then": {"broken": {"Hf–O": 1, "La–O": 11}, "made": {"Hf–O": 2, "La–O": 12}}, "neighbours_Å": "O 1.87, O 1.92, O 1.92, O 1.93, O 2.40", "guest's_Bader_charge_e": 1.73, "cell's_moment_μB": 3.0, "guest's_Hirshfeld_moment_μB": 2.58, "highest_filled_level": {"over_the_film's_valence_edge_eV": 0.68, "share_on_the_guest": 0.6}, "lowest_empty_level": {"over_the_film's_valence_edge_eV": 2.85, "share_on_the_guest": 0.61}, "film's_strain_energy_eV": 7.8, "atoms_within_3.6_Å_of_the_guest_xyz": "O 0.99 -1.41 -0.72; O -1.39 1.31 -0.15; O 1.32 1.33 -0.43; O 0.64 -0.62 1.71; O -1.41 -1.76 0.83; O 0.16 -0.04 -2.70; Hf 0.47 -2.58 0.91; La -1.11 1.43 2.14; La 0.01 2.45 -1.99; La 2.60 -0.07 -1.94; Hf 0.02 -2.16 -2.42; O 1.42 1.89 2.35"}, "hops": [{"top_eV": 2.07, "neighbours_at_the_top_Å": "O 1.77, O 1.86, O 1.90, O 2.04", "next_site_eV": 1.24, "neighbours_there_Å": "O 1.86, O 1.87, O 1.97, O 2.05, O 2.13", "guest_moves_Å": 2.3, "film's_largest_move_Å": 1.7, "lesser_sites_passed": 3}, {"top_eV": 2.25, "neighbours_at_the_top_Å": "O 1.86, O 1.93, O 1.93, O 2.00, O 2.62", "next_site_eV": 1.04, "neighbours_there_Å": "O 1.81, O 1.84, O 1.92, O 2.11", "guest_moves_Å": 2.1, "film's_largest_move_Å": 1.0, "lesser_sites_passed": 1}, {"top_eV": 2.47, "neighbours_at_the_top_Å": "O 1.87, O 1.92, O 1.92, O 1.93, O 2.40", "next_site_eV": 0.38, "neighbours_there_Å": "O 1.94, O 1.98, O 1.98, O 2.00, O 2.02, O 2.07", "guest_moves_Å": 4.0, "film's_largest_move_Å": 1.6, "lesser_sites_passed": 4}, {"top_eV": 2.32, "neighbours_at_the_top_Å": "O 1.86, O 1.91, O 1.95, O 2.02, O 2.60", "next_site_eV": 0.88, "neighbours_there_Å": "O 1.84, O 1.87, O 1.98, O 2.02, O 2.03", "guest_moves_Å": 2.0, "film's_largest_move_Å": 1.7, "lesser_sites_passed": 5}, {"top_eV": 1.89, "neighbours_at_the_top_Å": "O 1.83, O 1.88, O 1.89, O 2.13, O 2.44", "next_site_eV": 0.89, "neighbours_there_Å": "O 1.84, O 1.86, O 1.91, O 1.94", "guest_moves_Å": 1.7, "film's_largest_move_Å": 1.2}, {"top_eV": 2.09, "neighbours_at_the_top_Å": "O 1.85, O 1.87, O 1.94, O 1.95, La 2.99", "next_site_eV": 1.94, "neighbours_there_Å": "O 1.88, O 1.93, O 1.97, O 1.98, O 2.10", "guest_moves_Å": 2.0, "film's_largest_move_Å": 1.3, "lesser_sites_passed": 3}], "film's_bonds_changed_at_the_end": {"broken": {"La–O": 5}, "made": {"Hf–O": 1, "La–O": 5}}, "lasting_change_in_the_film_eV": 0.0}}, "cell 2": {"search": "13 paths that a learned potential proposed, 219 pulls and 17 bands met 236 sites and 65 converged saddles, in 16,077 force calls, of which the last 5,415 gained little or nothing.", "barrier_eV": {"r²SCAN": 3.65, "r²SCAN+rVV10": 3.66, "PBEsol": 3.31, "HSE06": 3.8, "DD-PBE0": 3.82}, "r²SCAN": {"lowest_site": {"film's_bonds_changed": {"broken": {"Hf–O": 1, "La–O": 9}, "made": {"Hf–O": 3, "La–O": 8}}, "neighbours_Å": "O 1.92, O 1.98, O 1.99, O 2.01, O 2.04", "guest's_Bader_charge_e": 1.81, "cell's_moment_μB": 3.0, "guest's_Hirshfeld_moment_μB": 2.65, "highest_filled_level": {"over_the_film's_valence_edge_eV": 0.35, "share_on_the_guest": 0.6}, "lowest_empty_level": {"over_the_film's_valence_edge_eV": 2.48, "share_on_the_guest": 0.67}, "film's_strain_energy_eV": 6.11, "atoms_within_3.6_Å_of_the_guest_xyz": "O -1.59 -0.18 -1.06; O -0.53 1.19 1.49; O 1.02 -1.44 -0.90; O -0.30 -1.51 1.29; O 1.02 1.63 -0.69; La -2.88 0.60 1.03; Hf 0.57 -3.06 0.29; La 2.34 0.07 -2.16; La 0.58 -0.08 3.22; O -2.20 2.35 -0.79; O 2.72 -0.57 2.18"}, "highest_top": {"distance_from_the_lowest_site_Å": 3.5, "film's_bonds_changed_since_then": {"broken": {"Hf–O": 3, "La–O": 12}, "made": {"Hf–O": 1, "La–O": 11}}, "neighbours_Å": "O 1.80, O 1.88, O 1.88, O 1.93, La 2.74", "guest's_Bader_charge_e": 1.67, "cell's_moment_μB": 3.0, "guest's_Hirshfeld_moment_μB": 2.51, "highest_filled_level": {"over_the_film's_valence_edge_eV": 0.85, "share_on_the_guest": 0.58}, "lowest_empty_level": {"over_the_film's_valence_edge_eV": 2.22, "share_on_the_guest": 0.57}, "film's_strain_energy_eV": 7.05, "atoms_within_3.6_Å_of_the_guest_xyz": "O 1.41 0.81 -0.77; O -1.75 -0.13 -0.65; O 0.87 0.18 1.65; O 0.92 -1.69 -0.21; Hf 2.58 -0.71 0.58; La -1.21 -2.37 0.67; La -1.31 2.06 -1.80; O -1.78 -0.55 2.40; O -0.34 3.06 0.32; La 1.99 2.79 0.42; Hf 0.04 -0.61 3.48; O -0.21 0.54 -3.54"}, "hops": [{"top_eV": 2.09, "neighbours_at_the_top_Å": "O 1.86, O 1.87, O 1.96, O 2.10, O 2.52, La 2.85", "next_site_eV": 1.14, "neighbours_there_Å": "O 1.84, O 1.84, O 1.91, O 1.94", "guest_moves_Å": 2.2, "film's_largest_move_Å": 1.6, "lesser_sites_passed": 3}, {"top_eV": 3.65, "neighbours_at_the_top_Å": "O 1.80, O 1.88, O 1.88, O 1.93, La 2.74", "next_site_eV": 1.84, "neighbours_there_Å": "O 1.90, O 1.91, O 1.94, O 1.98, O 2.03", "guest_moves_Å": 2.9, "film's_largest_move_Å": 1.1, "lesser_sites_passed": 3}, {"top_eV": 3.33, "top_is": "the highest point of a pull or a band, as no saddle converged", "neighbours_at_the_top_Å": "O 1.88, O 1.94, O 1.95, O 1.96, O 2.39, Hf 2.77", "next_site_eV": 1.77, "neighbours_there_Å": "O 1.93, O 1.96, O 1.98, O 2.00, O 2.08, O 2.09", "guest_moves_Å": 1.9, "film's_largest_move_Å": 1.3}, {"top_eV": 2.79, "neighbours_at_the_top_Å": "O 1.87, O 1.93, O 1.93, O 2.00, O 2.32, O 2.65", "next_site_eV": 1.73, "neighbours_there_Å": "O 1.90, O 1.94, O 1.94, O 2.09, O 2.09, O 2.34", "guest_moves_Å": 1.2, "film's_largest_move_Å": 1.4}, {"top_eV": 2.75, "neighbours_at_the_top_Å": "O 1.89, O 1.96, O 2.00, O 2.01, O 2.11, La 2.92", "next_site_eV": 0.52, "neighbours_there_Å": "O 1.92, O 1.97, O 1.99, O 2.01, O 2.09, O 2.21", "guest_moves_Å": 3.6, "film's_largest_move_Å": 1.1, "lesser_sites_passed": 4}, {"top_eV": 2.0, "neighbours_at_the_top_Å": "O 1.82, O 1.85, O 1.90, O 2.00", "next_site_eV": 0.67, "neighbours_there_Å": "O 1.90, O 1.90, O 1.95, O 2.04, O 2.05, O 2.20", "guest_moves_Å": 2.2, "film's_largest_move_Å": 1.8, "lesser_sites_passed": 3}], "film's_bonds_changed_at_the_end": {"broken": {"Hf–O": 2, "La–O": 3}, "made": {"Hf–O": 1, "La–O": 3}}, "lasting_change_in_the_film_eV": 0.08}}}, "doubts": ["Some of these results are doubtful; see the notes after them."], "notes_on_the_results": {"doubts": ["In the single step over the highest top in cell 1, one of the film's atoms moves 2.1 Å, and the guest only 0.3 Å. That may be what frees the guest, or a lower chain may avoid it."]}, "run_times": ["further relaxations at one charge, in r²SCAN at the searches' cutoff, in our DFT code, 2 runs (111 atoms): 218 to 221 s each on one H100.", "a stretch of the search for hops, in r²SCAN at the searches' cutoff, in our DFT code, 5 runs (111 atoms): 999 to 2,737 s each on one H100.", "searches for saddles and their ends with a learned potential, and not DFT, 4 runs (111 atoms): 237 to 415 s each on one shared H100.", "saddles from proposed paths, in r²SCAN at the searches' cutoff, in our DFT code, 2 runs (111 atoms): 537 to 1,052 s each on one H100.", "bands that could complete a lower chain, in r²SCAN at the searches' cutoff, in our DFT code, 3 runs (111 atoms): 120 to 216 s each on one H100.", "single points in r²SCAN, with the search for lower states, in our DFT code, 8 runs (110 to 111 atoms): 135 to 1,821 s each on 8 vCPUs (AMD EPYC 9755).", "single points in r²SCAN, then r²SCAN+rVV10, then PBEsol, with the search for lower states, in our DFT code, 5 runs (111 atoms): 419 to 653 s each on 8 vCPUs (AMD EPYC 9755).", "single points in HSE06, then DD-PBE0, with the search for lower states, in our DFT code, 5 runs (111 atoms): 38 to 55 s each on one H100.", "relaxations of the film with the guest taken out, in r²SCAN at the searches' cutoff, in our DFT code, 2 runs (110 atoms): 715 to 1,159 s each on 4 vCPUs (AMD EPYC 9755)."]}